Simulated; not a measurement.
{"formula": "Ca4Mn2O7", "space_group": "Cmce", "property": "refractive index and optical absorption", "method": {"name": "r²SCAN+U by independent particles, moved to HSE06's gap, without excitons, local fields, phonons or spin–orbit coupling", "program": "dft", "known_error": "We have no test on magnets, and in our tests on 54 other crystals with direct gaps over 1.2 eV, it missed the refractive index measured below the gap by 3% on average."}, "notes": ["In a magnet one shift for all transitions is crude, and those within an ion's own shell, which colour many such crystals, are missing.", "The onsets share the error of HSE06's gap. In our tests on 44 magnetic insulators of 3d metals, HSE06 missed the measured gap, mostly an edge of absorption, by 0.7 eV on average, and was usually too wide.", "Coordinates of k are in the reciprocal axes of the conventional cell.", "The remaining notes are on the crystal's structure and ground state.", "In our tests on oxides, the gap in r²SCAN with a U missed measured ones by 0.5 eV on average, and was about as often too wide as too narrow.", "r²SCAN+U can choose the wrong magnetic order, or give one to a crystal that really has none."], "structure": {"cell": {"a": 12.224, "b": 5.266, "c": 10.055}, "sites": [["Ca", "16g", 0.1516, 0.2128, 0.1246], ["Mn", "8f", 0, 0.2297, 0.376], ["O", "4a", 0, 0, 0], ["O", "8f", 0, 0.0853, 0.6998], ["O", "16g", 0.1604, 0.2297, 0.3809]], "relaxed_in": "r²SCAN+U (U = 1.7 eV on Mn)", "starting_structure": "a calculated one from the Materials Project"}, "values": {"refractive_index_at_long_wavelengths": 1.99, "electronic_permittivity": 3.96, "refractive_index_at_589_nm": 2.04, "refractive_index_at_589_nm_by_polarisation": {"along a": 2.09, "along b": 2.04, "along c": 2.0}, "birefringence_at_long_wavelengths": 0.084, "birefringence_at_589_nm": 0.09, "abbe_number": 26, "onset_of_direct_absorption_at_1_per_μm_eV": 3.79, "onset_above_band_gap_eV": 0.08, "onset_of_direct_absorption_at_10_per_μm_eV": 4.28, "direct_absorption_at_589_nm_per_μm": 0, "efficiency_of_an_ideal_solar_cell_0.5_μm_thick_by_direct_absorption_percent": 0.3}, "ground_state": {"method": "r²SCAN+U", "program": "dft", "energy_above_hull_meV_per_atom": 28, "magnetic_order": "antiferromagnetic"}, "notes_on_the_results": {"notes": ["Every transition is moved up by 1.40 eV, which makes the least direct gap 3.79 eV, as in HSE06. The band gap in HSE06 is 3.71 eV, and without phonons nothing is absorbed between the two.", "The transition across r²SCAN+U's least direct gap, at the zone-boundary point k = (0.5, 0.5, 0), is weak: its Kane energy 2|p|²/m is 0.04 eV, as a mean over polarisations (0.08 along a, 0.05 along b and 0.01 along c). That is summed over the 2 transitions within about 0.03 eV of the lowest. The first transition at that point whose mean Kane energy is 1 eV or more lies 2.81 eV higher.", "The polarisations' onsets lie close together: their spread, from where one reaches 1 per μm to where all do, is 0.08 eV.", "Up to 11 eV, the mean ε₂, smoothed, has 6 peaks, of which the lowest in energy and the most prominent are 0.81 at 4.3 eV, 3.8 at 6.7 eV, 4.3 at 8.0 eV and 4.3 at 9.5 eV."]}, "run_times": {"this_property": ["HSE06 single point with band energies (26 atoms, 24 k-points, bands at 2 k-points, spin-polarised): 2.6 min on 16 vCPUs (Intel Xeon).", "r²SCAN+U single point with independent-particle optics, 2 runs (26 atoms, 108 k-points, spin-polarised): 80 s (1 k-point for the optics, 96 empty bands) and 16 min (133 empty bands) on 16 vCPUs (AMD EPYC).", "Together these used 5.3 vCPU-hours."]}}